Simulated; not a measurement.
{"formula": "LaZnSnH", "space_group": "P4/nmm", "property": "Mössbauer parameters", "of": {"nucleus": "119Sn"}, "method": {"name": "r²SCAN", "program": "dft", "known_error": "In our tests its isomer shifts missed 27 measured ones by 0.12 mm/s on average, and its splittings were typically a quarter off, and too large for tin(II)."}, "notes": ["The parameters are for atoms at rest. Velocities are for the γ ray of 23.87 keV. The splitting has the sign of eQVzz, for the excited level's tabulated quadrupole moment Q of −132 mb (Stone, IAEA, INDC(NDS)-0833, 2021).", "The isomer shift is against CaSnO₃ or SnO₂, from the density at the nucleus by a straight line that is fitted to the measured shifts of 27 sites. How well it ranks similar crystals hasn't been tested.", "Spin–orbit coupling is left out, which can move the gradients at and beside Sn. In our tests it moved some heavy elements' by next to nothing, and Bi's in Bi₂Se₃ by over half."], "values": {"sites": {"Sn": {"isomer_shift_mm_per_s": 1.86, "quadrupole_splitting_mm_per_s": -0.36, "Vzz_1e21_V_per_m2": 4.35, "asymmetry": 0, "Vzz_axis": "along c"}}}, "structure": {"origin_choice": 2, "cell": {"a": 4.433, "c": 7.889}, "sites": [["La", "2c", 0.25, 0.25, 0.3475], ["Zn", "2a", 0.75, 0.25, 0], ["Sn", "2c", 0.25, 0.25, 0.7967], ["H", "2b", 0.75, 0.25, 0.5]], "relaxed_in": "r²SCAN", "starting_structure": "a guess, made by putting other elements into another crystal's structure, and relaxing or resizing it with learned potentials"}, "ground_state": {"method": "r²SCAN", "program": "dft", "energy_above_hull_meV_per_atom": 0, "magnetic_order": "none"}, "notes_on_the_results": {"notes": ["By Löwdin's projections, Sn's valence shell holds 1.48 s and 3.51 p electrons, of which the p orbital along the axis of Vzz holds 1.16 electrons, and the two across it 1.18 each on average. These counts move charge from anions to cations, so they compare only between sites with like neighbours, and to about 0.03 electron. In our tests an imbalance of under 0.2 electron followed the gradient poorly. In a few test crystals an s electron was worth about +3.6 mm/s of shift, and a p electron −0.4."]}, "run_times": {"this_property": ["r²SCAN single point with electric field gradients (8 atoms, 2,700 k-points): 13 s on 16 vCPUs (Intel Xeon).", "r²SCAN single point with electric field gradients (8 atoms, 1,210 k-points): 34 s on 4 vCPUs (Intel Xeon).", "r²SCAN single point (8 atoms, 576 k-points): 36 s on 4 vCPUs (Intel Xeon).", "Together these used 8.1 vCPU-minutes."]}}